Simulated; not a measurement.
{"material": "amorphous Ga₃₂In₂₄Sn₂₄Zn₂₀ oxide", "nominal_atomic_percent": {"Ga": 12.7, "In": 9.52, "O": 60.32, "Sn": 9.52, "Zn": 7.94}, "how_its_cells_were_made": "The learned potential PET-MAD-S 1.6 cooled 6 melts of about 99 atoms (starting temperature 3200 to 4100 K) at 71 to 89 K/ps, with its pressure corrected to DFT's, to 45% of their starting temperature, and then to 300 K in a few ps. VASP, in r²SCAN+rVV10 without spin, then relaxed each glass's atoms and volume at 0 K. Springs kept the hot anions from pairing. So fast a quench leaves more disorder than a real glass has, and the composition may really crystallise or unmix.", "cell": "Number 2 of 6. One cell's values scatter about the glass's.", "atoms_in_the_cell": {"Ga": 12, "In": 10, "O": 59, "Sn": 9, "Zn": 8}, "structure": {"method": "A learned potential's quench, last relaxed in r²SCAN+rVV10 by our DFT code.", "cubic_cell_side_angstrom": 10.79, "positions_angstrom": {"Ga": [[6.07, 2.8, 6.87], [2.73, 4.49, 2.09], [5.62, 8.6, 0.76], [5.26, 2.9, 3.38], [6.52, 0.71, 0.55], [3.04, 4.52, 7.46], [2.27, 6.02, 5.0], [7.13, 8.31, 8.8], [5.17, 10.66, 3.26], [10.59, 4.15, 2.33], [10.29, 9.23, 9.21], [6.2, 5.17, 8.52]], "In": [[8.54, 1.55, 3.23], [10.62, 6.85, 3.53], [10.72, 0.34, 5.78], [5.0, 0.06, 8.46], [7.51, 3.77, 0.67], [5.02, 7.94, 6.52], [10.71, 3.77, 5.79], [8.61, 6.85, 0.59], [1.88, 1.52, 1.68], [9.16, 4.09, 8.55]], "O": [[2.88, 6.21, 8.25], [2.22, 5.47, 0.55], [1.97, 4.41, 5.95], [7.33, 4.09, 7.53], [3.42, 9.17, 7.14], [6.38, 9.47, 7.58], [3.24, 2.96, 0.94], [9.47, 0.09, 9.44], [7.41, 5.54, 1.79], [0.39, 8.66, 7.62], [8.94, 8.05, 2.49], [2.17, 7.91, 10.1], [7.97, 5.29, 9.89], [8.87, 8.01, 8.32], [1.83, 5.75, 3.27], [9.05, 7.27, 4.99], [5.98, 6.96, 8.15], [9.85, 4.71, 4.01], [6.71, 0.09, 9.68], [4.85, 4.54, 7.19], [4.95, 4.8, 9.92], [0.85, 7.12, 5.44], [7.16, 8.18, 10.61], [9.92, 2.0, 4.78], [3.34, 0.91, 9.64], [10.68, 0.45, 1.88], [9.39, 2.97, 1.63], [6.46, 8.72, 5.23], [4.91, 0.54, 6.31], [4.44, 4.54, 2.92], [4.19, 1.44, 3.29], [7.08, 3.05, 2.87], [0.74, 2.1, 10.57], [1.49, 10.44, 4.58], [6.91, 0.3, 3.99], [2.61, 10.39, 1.51], [10.33, 5.8, 1.51], [5.69, 3.24, 5.14], [7.45, 1.45, 6.86], [5.88, 2.45, 0.47], [9.07, 9.98, 5.96], [2.64, 3.28, 8.74], [1.15, 10.39, 9.42], [3.97, 9.57, 4.16], [8.55, 2.57, 9.91], [4.56, 7.06, 0.84], [5.44, 10.35, 1.46], [8.15, 0.63, 1.36], [0.95, 8.24, 2.39], [10.21, 8.25, 0.01], [5.34, 2.2, 8.48], [10.63, 2.67, 7.71], [3.95, 6.58, 5.38], [4.57, 9.19, 9.91], [1.73, 0.91, 6.86], [6.03, 8.02, 2.54], [10.07, 5.37, 7.15], [6.68, 5.96, 4.36], [1.35, 3.25, 2.69]], "Sn": [[9.74, 1.33, 0.28], [2.77, 9.83, 10.43], [9.97, 7.34, 6.71], [3.53, 6.32, 10.15], [7.46, 7.75, 3.84], [1.39, 1.63, 8.73], [3.13, 10.64, 5.72], [7.12, 10.51, 5.93], [4.25, 2.84, 10.05]], "Zn": [[2.3, 9.29, 3.15], [7.89, 4.68, 3.64], [5.51, 6.08, 2.31], [7.99, 1.09, 8.65], [5.21, 5.1, 5.27], [2.11, 7.98, 7.96], [0.99, 7.03, 0.77], [10.26, 9.38, 1.72]]}}, "density": {"method": "The volume that VASP's r²SCAN+rVV10 gave after the learned potential's quench.", "known_error": "It was 4% from the measured density (root mean square) in 45 oxide glasses and dense films.", "g_per_cm3": 5.97}, "thermal_conductivity": {"method": "Calculated by the harmonic theory of Allen and Feldman, in r²SCAN+rVV10 without spin, by our plane-wave PAW DFT code. That relaxed the cell's atoms again at its volume, to 0.003 eV/Å, and found its force constants by perturbation theory, at 500 eV and Γ. They were interpolated to 4×4×4 wavevectors, with the long-ranged forces of the Born charges. A mode's diffusivity sums its couplings to the others by the heat flux, and we gave that sum's delta function a Gaussian's standard deviation of 1 meV, which is four spacings of the lower half of the modes. The modes have Bose–Einstein statistics, and the structure is frozen at every temperature. Anharmonicity, the long free paths of sound waves, any electrons' heat and a film's interfaces are left out.", "known_error": "It usually reads low, and it failed its check on films. For about 55 bulk oxide glasses at room temperature, it gave a median 0.8 of the measured value, and 0.65 to 1.1 for eight in ten. About a quarter of those were measured as diffusivities, which we multiplied by our own heat capacities. For 19 oxide and nitride films the median was 0.8 too, but that range was 0.5 to 1.6, and it predicted the changes between one laboratory's films no better than assuming none. In–Zn and In–Ga–Zn oxides read 0.45 to 0.75, and no oxide of Hf or Zr could be checked. Other temperatures are nearly unchecked, and the cold values can be much lower still, as Si₃N₄'s was at 100 K.", "at_300_k_w_per_m_k": 0.766, "along_x_y_and_z_at_300_k_w_per_m_k": [0.762, 0.761, 0.777], "by_temperature_w_per_m_k": {"100 K": 0.434, "150 K": 0.568, "200 K": 0.659, "250 K": 0.722, "300 K": 0.766, "400 K": 0.821, "500 K": 0.851, "600 K": 0.868}}, "dielectric_response": {"method": "Perturbation theory in r²SCAN+rVV10 by our DFT code, on a shifted 2×2×2 mesh, with the ions' part from the harmonic modes at Γ. One soft mode can dominate that part in a cell.", "known_error": "These weren't themselves checked against measurements. In 356 oxide cells both constants were a median 2% above those of a method in VASP, whose static constant erred by about 25% against measured oxides. That one was 1.6 to 1.8 times too high for five of nine films with much La or Zr, and only 0.4 to 0.6 of the four highest measured constants, those of Nb₂O₅, SrTa₂O₆, LaLuO₃ and a bismuth borate.", "electronic_dielectric_constant": 4.05, "static_dielectric_constant": 13.2, "mean_born_charges_e": {"Ga": 2.98, "In": 3.25, "O": -2.04, "Sn": 3.92, "Zn": 2.12}}, "run_times": ["r²SCAN+rVV10 relaxation, perturbation theory with a field and Allen–Feldman sums in our DFT code (98 atoms): 638 s on 16 vCPUs (AMD EPYC)."]}